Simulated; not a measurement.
{"formula": "Hf3TaC4", "space_group": "R-3m", "property": "plasma frequency and Fermi velocity", "method": {"name": "r²SCAN", "program": "The DFT code and BoltzTraP2 26.3.1", "known_error": "In our tests on 28 metals, its plasma frequencies missed the measured ones by 13% in the median and were mostly too high, most of all in the magnets Fe and FeSn, at 1.7 and 2.6 times the measured."}, "notes": ["BoltzTraP2 interpolated the bands from 515 irreducible k-points. The sums over the Fermi surface are at 300 K, without spin–orbit coupling. The plasma frequency is Drude's, unscreened. All electrons are taken to have one mean free path λ, which isn't calculated. Correlations that make electrons heavier are left out."], "values": {"plasma_frequency_eV": 4.9, "rms_fermi_velocity_1e5_m_per_s": 7.48, "resistivity_times_mean_free_path_1e-16_ohm_m2": 15.6, "lowest_plasma_frequency_eV": 4.6, "highest_plasma_frequency_eV": 5.04, "resistivity_times_mean_free_path_along_best_axis_1e-16_ohm_m2": 14.6, "resistivity_times_mean_free_path_along_worst_axis_1e-16_ohm_m2": 18.0}, "structure": {"cell": {"a": 3.245, "c": 31.853}, "sites": [["Hf", "3a", 0, 0, 0], ["Hf", "6c", 0, 0, 0.2493], ["Ta", "3b", 0, 0, 0.5], ["C", "6c", 0, 0, 0.1273], ["C", "6c", 0, 0, 0.3758]], "relaxed_in": "r²SCAN", "starting_structure": "a calculated one, made by putting other elements into a structure from the Materials Project or the Crystallography Open Database and relaxing it with the learned potential PET-OMat"}, "ground_state": {"method": "r²SCAN", "program": "dft", "energy_above_hull_meV_per_atom": 10, "magnetic_order": "none"}, "notes_on_the_results": {"notes": ["The plasma frequency is 5.04 eV in the ab plane and 4.60 along c, with a root mean square of 4.90.", "The resistivity times λ is 14.6 × 10⁻¹⁶ Ω m² in the ab plane and 18.0 along c, with a harmonic mean of 15.6.", "The remaining notes are on the crystal's structure and ground state.", "The crystal lies 10 meV per atom above another structure of this formula, one from Alexandria in space group Cmmm."]}, "run_times": {"this_property": ["r²SCAN single point with band energies, 2 runs (8 atoms, 432 k-points): 13 s (bands at 88 k-points) and 17 s (bands at 198 k-points) on 4 vCPUs (AMD EPYC).", "r²SCAN single point with band energies, 3 runs (8 atoms, 432 k-points): from 7 s (bands at 515 k-points) to 10 s (bands at 320 k-points) on 16 vCPUs (AMD EPYC), summing to 25 s.", "BoltzTraP2, band interpolation and Boltzmann transport, 3 runs (8 atoms, 5 bands): from 8 s (515 irreducible k-points) to 10 s (198 irreducible k-points) on 4 vCPUs (AMD EPYC), summing to 27 s.", "Together these used 10 vCPU-minutes."]}}